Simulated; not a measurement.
{"property": "capture of carriers at a defect's level", "host": "diamond", "formula": "C", "space_group": "Fd-3m", "defect": "Mg on a site of C next to Mg on a site of C", "symbol": "Mg_C–Mg_C", "level": "(+2/+1)", "series": ["Capture at the levels of Mg_C–Mg_C in diamond", "Capture at the (+2/+1) level of Mg_C in diamond, alone and with a neighbouring defect"], "method": "Every value is calculated by DFT, and not measured, in our plane-wave PAW DFT code. Each is under its method's name: the screened hybrid HSE06; DD-r²SCAN, which is r²SCAN with a share of 1/ε∞ = 0.173 of unscreened exact exchange; the middle-range hybrid HISS; or plain r²SCAN, whose gap is too narrow. The cell has 216 sites, on r²SCAN's lattice, with a shifted 2×2×2 k-mesh and smooth cutoffs centred on 390 eV (HSE06, DD-r²SCAN, HISS and r²SCAN). Each charge's start came from a search of many sites, shapes and spins in r²SCAN and HSE06, on an earlier build, or from further HSE06 relaxations that bettered it. HSE06 relaxed those starts. To find two states that a downhill path joins, one charge's structure is then given the other charge and relaxed. Each method relaxed both states at those spins, and followed each along the line through the minima, with closed shells kept unpolarised. Lower electronic states were searched for at both minima's structures, and not at the other points. The points take a looser SCF tolerance than the default, which moved a test's energy by under 0.2 meV. Where the carrier leaves its orbital on the defect, the difference of the two curves is extended as a straight line. Levels have Kumagai and Oba's correction (Phys. Rev. B 89, 195205), and count from that method's own band edges. Cross-sections follow Alkauskas, Yan and Van de Walle (Phys. Rev. B 90, 075202), on each method's anharmonic curves. All take HSE06's electron–phonon coupling with the bands within 26 meV of the edge, uncorrected for the cell's charge, and a point charge's Sommerfeld factor at HSE06's harmonic mean mass. That analysis is by our own code. There is no spin–orbit coupling, dispersion term, vibrational entropy or narrowing of the gap by vibrations.", "lab_check": {"result": "This kind missed most of the marks that were set before it was compared with measurements. Only its levels passed. The figures are HSE06's, mostly for Si, Ge and GaN, and no gate oxide or silicon nitride was checked.", "levels": "Passed in HSE06 and DD-r²SCAN, and missed in the other two. 55 of 57 were found, and missed by 0.13 eV on average (10% of the gap), and by up to 0.67. DD-r²SCAN's missed by 0.13, HISS's by 0.18 and r²SCAN's by 0.28. Differences within a host missed by 0.14 eV, which is 90% of their mean size, though those over 0.2 eV had the right sign in 93% of pairs. The only three in oxides (Ga₂O₃ and ZnO) were all about 0.4 eV too shallow (34 to 71% of their depth). HSE06's gaps of GaN and AlN are 8% too narrow, and the other hybrids' 5 to 16% too wide. Oxides' gaps may be further off.", "relaxation_energies": "Missed. 20 were too large by 0.17 eV on average (53% of the measured mean), as an offset and not a factor, and the other hybrids' were larger still. In GaN about 0.07 eV of that comes from how the measured ones are defined. Changes within a host were good to 28%, and those over 0.1 eV had the right sign in 96% of pairs. Ten phonon energies were 37% too low, largely as they leave out the ions beyond the cell.", "light": "Missed. All 16 energies were too low, by 0.45 eV on average (17%; DD-r²SCAN's missed by 12% and HISS's by 11%) and by up to 1.3 in ZnO, though changes over 0.2 eV within a host all had the right sign. Ten widths in GaN were within 11% on average, but their order was unreliable.", "cross_sections": "Missed badly. 30 of 44 got a value. The 16 that release under three times their relaxation energy were off by a median factor of 10, and by up to 10⁵. The other 14 were off by a median factor of about 6,000, and by up to 10¹⁰ or more, nearly all too low, as were all 7 at attractive centres.", "barriers": "Missed. The cross-sections' own had a value for only 11, which missed by 0.02 eV on average, or as much as their size. Of the 16 classical barriers on the curves, 8 were under 0.1 eV, and the rest were 0.12 to 2.3 eV. So a high barrier or a small cross-section here doesn't show that the real capture is slow."}, "known_error": "A random sample, of 69 levels of 25 defects, was repeated in HSE06 in a cell about twice as large, at one k-point. In gaps over 2 eV the levels moved by 0.3% of the gap on average, the relaxation energies by 1.5% of their mean and the barriers by 5% of theirs. In narrower gaps those were 1.3%, 7% and 27%, the last mostly in a few cases. Cross-sections typically moved under twofold, but at worst by over 10⁵ (in Ge). By the later, fuller set of those repeats, about one in nine distances between the minima, and one in seven Huang–Rhys factors, moved by 10% or more. Searching 26 crossings in all coordinates changed their barriers by about 20% of their mean, and lowered 5 by over 0.1 eV. In a small cell, VASP's HSE06 repeated 172 sums of the two relaxation energies to 0.3% of their mean in the wider gaps, and to 0.5% in the narrower. In one more it ended in another electronic state, and was 55% higher. A barrier that rests on an extended curve is rough. Searching 61 defects again, with three times the random moves, found a lower state at 7 of their 183 stable charges (4%).", "definitions": "Q is the mass-weighted distance along the straight line from the higher charge's minimum (x = 0) to the lower's (x = 1). A charge's relaxation energy is its energy at the other's structure above its own minimum. Its phonon energy is from the cell's curvature along Q about that minimum, and its Huang–Rhys factor counts the phonons in its relaxation. A barrier on the curves is the least classical energy at which the two states meet, with the carrier at its band's edge. Tunnelling or a crossing off the line can make a real activation energy far lower, and a repulsive centre's field adds to it. Marcus's is (released − λ)²/4λ, for the mean relaxation energy λ, where the two are within twofold. A capture is inverted if it releases more than the final charge's relaxation energy. Light's energies are vertical ones, between the level and that band's edge. They're given where they lie in the gap and both charges keep the carrier on the defect, and don't show that it glows. A width is at half height, for a Gaussian. It takes one vibration along the line for all those in the cell, and so is narrower than they would give wherever soft and stiff ones both take part. A cross-section is for direct capture by many phonons alone, into one final structure, and is the coefficient over √(3kT/m), with the density-of-states mass. It leaves out capture through excited or hydrogen-like states, other vibrations, Auger capture and light, so a real one can be far larger. The carrier is taken to be in its band, though many oxides trap holes by themselves. A host's atom between the sites, with an empty site beside it, has sometimes just swung aside by about 1 Å, with its bonds whole. A small v is a vacancy.", "notes_with_values_in_HSE06_unless_they_name_another_method": ["Some of these results are doubtful; see the notes after them."], "band_gap_eV": {"HSE06": 5.29, "DD-r²SCAN": 5.59, "HISS": 6.02, "r²SCAN": 4.36}, "level_above_valence_band_eV": {"HSE06": -0.27, "DD-r²SCAN": -0.14, "HISS": -0.03, "r²SCAN": -0.66}, "distance_between_the_minima_u½Å": {"HSE06": 0.43, "DD-r²SCAN": 0.37, "HISS": 0.34, "r²SCAN": 0.61}, "longest_move_of_an_atom_Å": {"HSE06": 0.06, "DD-r²SCAN": 0.05, "HISS": 0.04, "r²SCAN": 0.09}, "states": [{"charge": 2, "net_spin_μB": 2, "structure_in_HSE06": "One Mg lies 0.58 Å from a 4-fold site of C, with 9 C at 1.99 to 2.60 Å and 1 Mg at 2.14 Å. One Mg lies between the sites, with 9 C at 1.83 to 2.08 Å and 1 Mg at 2.14 Å. Those two atoms are 2.14 Å apart."}, {"charge": 1, "net_spin_μB": 1, "structure_in_HSE06": "One Mg lies 0.57 Å from a 4-fold site of C, with 8 C at 1.99 to 2.59 Å and 1 Mg at 2.13 Å. One Mg lies between the sites, with 9 C at 1.83 to 2.08 Å and 1 Mg at 2.13 Å. Those two atoms are 2.13 Å apart."}], "electron_capture": {"reaction": "Mg_C–Mg_C(+2) + e⁻ → Mg_C–Mg_C(+1)", "centre": "attractive", "energy_released_eV": {"HSE06": 5.56, "DD-r²SCAN": 5.72, "HISS": 6.04, "r²SCAN": 5.01}}, "hole_capture": {"reaction": "Mg_C–Mg_C(+1) + h⁺ → Mg_C–Mg_C(+2)", "centre": "repulsive", "energy_released_eV": {"HSE06": -0.27, "DD-r²SCAN": -0.14, "HISS": -0.03, "r²SCAN": -0.66}}, "agreement_between_methods": {"the_level_lies": {"outside the gap": "HSE06, DD-r²SCAN, HISS and r²SCAN"}}, "atoms_in_HSE06": {"bonds_and_near_distances_that_change_most_Å_from_+2_to_+1": ["C6–Mg1 2.410 → 2.342", "C10–Mg1 2.530 → 2.590", "C9–Mg1 2.069 → 2.013", "C12–Mg1 2.599 → 2.628", "C11–Mg1 2.563 → 2.590", "C2–Mg1 2.202 → 2.229"], "columns": "atom | place at x = 0, in Å from the defect's middle | move to x = 1, in Å | moments at x = 0 and 1, in μB", "nearest_atoms": ["Mg1 | 0.57 -0.65 0.63 | 0.05 0.04 -0.01 | 0.09 0.09", "Mg2 | -0.57 0.65 -0.63 | -0.01 -0.01 0.01 | 0.06 -0.04", "C1 | -0.87 0.95 1.15 | 0.00 0.01 0.00 | 0.04 -0.04", "C2 | -0.88 -1.13 -0.95 | 0.00 0.00 0.01 | 0.08 -0.04", "C3 | 0.17 1.83 -1.82 | 0.00 -0.01 0.01 | 0.03 -0.02", "C4 | -1.76 1.82 0.14 | 0.00 0.00 0.00 | 0.00 0.00", "C5 | -1.76 -0.12 -1.81 | 0.00 -0.01 0.00 | 0.01 0.00", "C6 | 1.23 1.00 -1.00 | -0.01 -0.01 0.02 | 0.37 -0.31", "C7 | -0.05 -1.96 1.99 | 0.02 0.02 -0.04 | 0.40 0.32", "C8 | 2.00 -1.92 -0.07 | -0.02 -0.01 0.01 | 0.32 0.34", "C9 | 2.00 0.08 1.95 | -0.02 0.00 -0.01 | -0.21 0.34", "C10 | -0.82 -2.74 0.94 | 0.00 0.00 0.00 | 0.04 0.03", "C11 | -0.83 -0.93 2.76 | 0.01 0.00 -0.01 | 0.04 0.03", "C12 | 0.98 -2.73 -0.87 | 0.01 -0.01 -0.01 | 0.03 0.03"]}, "host_crystal": {"primitive_cell_Å": ["0.0000 1.7799 -1.7799", "-1.7799 -1.7799 0.0000", "0.0000 1.7799 1.7799"], "supercell_matrix": [[-3, 0, 3], [-3, 0, -3], [-3, -6, -3]], "nearest_image_Å": 10.7, "means_over_directions_in_r²SCAN": {"optical_permittivity": 5.78, "static_permittivity": 5.78}, "masses_of_one_band_and_valley_in_HSE06": {"electron": {"density_of_states": 0.48, "harmonic_mean": 0.37}, "hole": {"density_of_states": 0.61, "harmonic_mean": 0.33}}}, "notes_on_the_results": {"notes_with_values_in_HSE06_unless_they_name_another_method": ["In Mg_C–Mg_C(+2), Mg has left its site.", "In Mg_C–Mg_C(+1), Mg has left its site.", "Mg_C–Mg_C(+1) has opposed moments, and may be a broken-symmetry stand-in for its true spin state.", "In HSE06, DD-r²SCAN, HISS and r²SCAN the level lies outside the gap, so one of the two charges would give up its carrier to a band.", "In HSE06, DD-r²SCAN, HISS and r²SCAN the carrier couldn't be followed, since in HSE06 another atom's moment also reverses between the two states, so there are no curves."]}, "run_times": ["HSE06 relaxation and search for lower electronic states in our DFT code, 3 runs (216 atoms): 26 to 66 s each on one H100.", "HSE06 in our DFT code: both charges' relaxations, the points of both curves, and the searches for lower electronic states (216 atoms): 315 s on one H100.", "HSE06 relaxation of the perfect supercell, and band edges in the primitive cell, in our DFT code (216 atoms): 9 s on one H200.", "HSE06 electron–phonon couplings with the band edges in our DFT code (216 atoms): 83 s on one H100.", "DD-r²SCAN in our DFT code: both charges' relaxations, the points of both curves, and the searches for lower electronic states (216 atoms): 315 s on one H100.", "DD-r²SCAN relaxation of the perfect supercell, and band edges in the primitive cell, in our DFT code (216 atoms): 15 s on one H200.", "HISS in our DFT code: both charges' relaxations, the points of both curves, and the searches for lower electronic states (216 atoms): 257 s on one H100.", "HISS relaxation of the perfect supercell, and band edges in the primitive cell, in our DFT code (216 atoms): 27 s on one H200.", "r²SCAN in our DFT code: both charges' relaxations, the points of both curves, and the searches for lower electronic states (216 atoms): 3,142 s on 32 vCPUs (AMD EPYC 9755).", "r²SCAN relaxation of the perfect supercell, and band edges in the primitive cell, in our DFT code (216 atoms): 27 s on 32 vCPUs (Intel Xeon)."]}